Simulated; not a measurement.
{"formula": "La6InSi2", "space_group": "Immm", "property": "magnetic ground state among collinear orders", "method": {"name": "r²SCAN", "program": "dft", "known_error": "On metals with no moment on V to Ni or in an f shell in our tests, it told rightly whether a magnet has a net moment or is an antiferromagnet in 4 of 7, gave moments to 7 of 18 that have no magnetic order, and made weak magnets' moments several times too large. Its competing phases and elements may have used any of our builds. Put on one zero, their energies agreed within 0.13 meV per atom in nine of ten, but about one magnetic run in fifty ended in another state."}, "notes": ["The moments are spins alone, and a site's is that within a sphere whose radius is about 0.4 of its atom's shortest bond.", "A label such as La1 counts that element's sites, in the structure's order.", "The polarisation is averaged over about 0.1 eV."], "caution": "Some of these results are doubtful; see the notes after them.", "structure": {"cell": {"a": 10.066, "b": 10.463, "c": 10.767}, "sites": [["La", "8l", 0, 0.2056, 0.241], ["La", "8m", 0.2931, 0, 0.32], ["La", "8n", 0.2752, 0.1825, 0], ["In", "2a", 0, 0, 0], ["In", "2c", 0.5, 0.5, 0], ["Si", "4g", 0, 0.3784, 0], ["Si", "4j", 0.5, 0, 0.1105]], "relaxed_in": "r²SCAN", "starting_structure": "a calculated one from the Alexandria database"}, "values": {"magnetic_order": "ferromagnetic", "kind_of_order_is_decided_in_this_method": false, "net_moment_μB_per_formula_unit": 0.73, "magnetisation_T": 0.03, "site_moments_μB": {"La1": 0.05, "La3": 0.08, "In2": -0.04}, "spin_polarisation_at_fermi_level_percent": 6, "list_of_orders": [{"order": "parallel spins", "energy_meV_per_magnetic_atom": 0}, {"order": "no moments", "energy_meV_per_magnetic_atom": 1.6}]}, "ground_state": {"method": "r²SCAN", "program": "dft", "energy_above_hull_meV_per_atom": 11}, "notes_on_the_results": {"notes": ["By their coarse meshes of k-points, the list's energies can be several meV off.", "The magnetic order is undecided, since the lowest states are too close to rank with confidence. One of them has no moments, and the values are for another. DFT often gives a metal weak moments that the real one lacks, so this one's may not be real.", "No state is clearly lower than this one, of those found from seven collinear starts. The list's distances and energies, per magnetic atom, are from rougher runs with fewer k-points, on the structure relaxed from parallel spins. With the full k-points, and relaxed only where that promised a gain, the best other state lies 1.9 meV per magnetic atom higher. One rougher run, whose opposed spins are slight within the atomic spheres, ended 0.5 meV per magnetic atom below parallel spins, and isn't counted among the other states. The atoms that count as magnetic here are 2/3 of the La."]}}